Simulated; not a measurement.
{"formula": "AsSeI", "space_group": "P2_1/c", "property": "relaxed structure and ground state", "method": {"name": "optB88-vdW", "program": "VASP 6.6.1", "in_general": "The crystal is relaxed with density functional theory in VASP, a plane-wave PAW code, using optB88-vdW, a nonlocal van der Waals functional, with spin. DFT starts from a learned potential's guess (PET-MAD or PET-OMat) where that lies near the starting structure, and from the starting structure too where the guess goes far. A few collinear magnetic orders are tried wherever a moment survives, and the relaxation keeps the starting symmetry unless such an order lowers it. All this is at 0 K, for perfectly ordered crystals, without zero-point energy, spin–orbit coupling or a Hubbard U. VASP gives the energies, forces and stresses, and our own optimiser moves the atoms and the cell, with the stress corrected for the finite cutoff.", "caveats": ["Spin–orbit coupling, which is left out, may narrow this gap. In our tests on 207 iodides, pooled over methods from PBE and r²SCAN to hybrids and G₀W₀, it took 0.2 eV off the gap in the median, and up to 0.5."]}, "values": {"volume_Å3_per_atom": 30.52, "density_g_per_cm3": 5.09, "formation_energy_eV_per_atom": -0.17, "band_gap_eV": 1.15, "least_direct_gap_eV": 1.17, "magnetic_order": "none"}, "structure": {"cell": {"a": 9.061, "b": 4.002, "c": 13.397, "beta": 131.07}, "sites": [["As", "4e", 0.2232, 0.1294, 0.3629], ["Se", "4e", 0.0928, 0.5842, 0.1879], ["I", "4e", 0.3642, -0.0616, 0.0806]], "relaxed_in": "optB88-vdW", "starting_structure": "a measured one from the Crystallography Open Database", "before_relaxation": {"space_group": "P2_1/c", "cell": {"a": 8.839, "b": 4.189, "c": 12.729, "beta": 129.99}, "sites": [["As", "4e", 0.2187, 0.1378, 0.3608], ["Se", "4e", 0.0844, 0.5389, 0.1814], ["I", "4e", 0.3577, 0.0106, 0.0819]]}}, "measured": ["Measured at an unlisted temperature: a = 8.839 Å, b = 4.189 Å, c = 12.729 Å and β = 129.99° (Doklady Akademii Nauk SSSR 251, 1396, 1980; COD 1530126). The relaxed volume is 1.4% larger. In the measured cell, the relaxed fractional coordinates put the farthest atom 0.31 Å from its measured place. One As atom's nearest I in the measured crystal lies at 2.67 Å, and in the relaxed one those two lie 2.87 Å apart. One As atom's 2 nearest Se in the measured crystal lie at a mean of 2.42 Å, and in the relaxed one the same atoms lie at a mean of 2.52 Å. Either the calculation or the measurement may be at fault, since published coordinates are often much less sure than the cell."], "notes_on_the_results": {"notes": ["Relaxed AsSeI: space group P2_1/c, 12 atoms in the primitive cell, 30.52 Å³ per atom, 5.09 g/cm³", "Neighbours: As has 3 Se (1 at 2.48, 1 at 2.56 and 1 at 2.83 Å) and 2 I at 2.87 and 3.23 Å [AsSe₃I₂ square pyramid]. Se has 3 As (1 at 2.48, 1 at 2.56 and 1 at 2.83 Å). I has 2 As at 2.87 and 3.23 Å (82° apart).", "The strongest bonds, judged by their lengths, form chains, and the shortest contact between those is As–I at 3.52 Å.", "Formation energy: −0.170 eV per atom, from grey As (space group R-3m), trigonal Se (space group P3_121) and solid I₂ (space group Cmce).", "Magnetism: no moments survive from a start with parallel spins.", "Band gap (optB88-vdW): 1.15 eV, indirect, from a point near k = (0.42, 0, 0) to the zone-boundary point k = (0.5, 0, 0). At their nearest, the two edges' k-points lie 0.07 Å⁻¹ apart. The least direct gap is 1.17 eV, at the zone-boundary point k = (0.5, 0, 0). Spin–orbit coupling, which is left out, may narrow this gap. In our tests on 207 iodides, pooled over methods from PBE and r²SCAN to hybrids and G₀W₀, it took 0.2 eV off the gap in the median, and up to 0.5. Here k is in the reciprocal axes of the conventional cell."]}, "run_times": {"this_calculation": ["VASP, optB88-vdW single point (12 atoms, 12 k-points, spin-polarised, light settings): 59 s on 16 vCPUs (AMD EPYC).", "The learned potential PET-OMat, finite-difference Hessian to precondition DFT's relaxation, 3 runs (12 atoms): 13 to 16 s each on 4 vCPUs (AMD EPYC), summing to 42 s.", "VASP, optB88-vdW relaxation, 3 runs (12 atoms): from 2.1 min (60 k-points, 4 steps) to 11 min (12 k-points, 10 steps) on 16 vCPUs (AMD EPYC), summing to 16 min.", "VASP, optB88-vdW single point with band energies (12 atoms, 30 k-points, bands at 133 k-points): 4.6 min on 16 vCPUs (Intel Xeon).", "Together these used 5.7 vCPU-hours."]}}